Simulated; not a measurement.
{"film": "amorphous InGaZnO₄ of low density (5.53 g/cm³)", "defect": "an oxygen vacancy", "method": "Plane-wave PAW DFT in VASP 6.6.1, with the potentials In_d, Ga_d_GW, Zn, O and H, at 450 eV, in a periodic amorphous cell of about 72 metal atoms, made self-consistent at the one k-point (¼, ¼, ¼). Each run begins with a rough one in PBEsol, which in a charged cell gives a BRMIX warning, as it starts from neutral atoms. Every run is a single point at a structure that r²SCAN relaxed in our DFT code, in a cell that a learned potential had quenched. A defect's structure is a minimum from a search about one site. It needn't be the lowest there, nor its charge the stable one. The cell has one defect for about 100 O, and a uniform background cancels any charge. Its O are matched to the perfect film's by the least movement, which also names any vacant site, and a distance from the defect is from the nearest of that site and its H. r²SCAN and LAK are meta-GGAs, and HSE06 is a screened hybrid. A shift is a core electron's binding energy, as XPS sees it, less its element's mean in the perfect cell. An initial-state shift has no hole, and is that of the depth of r²SCAN's 1s level, for the metals too. A shift with the hole comes from the cost in total energy of taking an electron from one atom's O 1s, In 3d, Ga 2p or Zn 2p shell and out of the cell, while the valence electrons relax, without spin, and the atoms and the other core electrons are held. That cost less the 1s level's depth is set against its mean over eight O, or two atoms of that metal, drawn at random from the perfect cell, and the difference is added to the initial-state shift. A defect's cell is aligned with the perfect one on the levels of the half of the atoms that lie furthest from the defect. The atoms described are any hydroxyl's O, the nearest metal to any H on metal and, where electrons are trapped, the nearby metal or pair of metals whose spheres gain most s electrons in r²SCAN. Beside an H, those must also match the metals that hold the electrons in our DFT code. If that leaves no O or no metal, the most changed one is added, which is that within 4 Å whose 1s level the defect moves most, up or down. In, Ga and Zn count as bonded to O within 2.65, 2.35 and 2.5 Å, and to H within 2.45, 2.2 and 2.25, and H to O within 1.3.", "film's_making": "The film is modelled by 8 cubic, periodic and stoichiometric cells of 168 atoms, with no surface and no hydrogen of their own. A learned potential cooled each from a melt, at 10 K/ps from 1,900 to 700 K, in a swollen box that it then released, which left it less dense, with wider voids. r²SCAN relaxed the cells to zero pressure, though a cube keeps a shear stress of about 1 GPa, and aged them: it put a vacancy (neutral, and +2) or a proton at each O, or a hydride beside each metal atom, relaxed, undid that and relaxed again, and kept any form that was over 0.04 eV lower with no O–O or metal–metal bond. A wider search can still find lower ones. A sputtered or ALD film isn't made so, and its structure may differ.", "known_errors": "An initial-state shift can have the wrong sign beside a defect: in our first 450 or so defects, r²SCAN's hole added 0.4 to 1.0 eV at a hydroxyl, and took 0.3 to 1.0 eV from a metal with trapped electrons, 0.2 ± 0.1 from a hydride's metal and 0.1 ± 0.2 from an O beside a vacancy. Beside a charged defect that was alone, with no free carriers, the shifts would be roughly 0.2 eV higher for each positive charge and lower for each negative one, which can be 100% of them, and that isn't added. The few drawn atoms leave the zero of the shifts with a hole unsure by about 0.04 eV, or 8% of a shift of 0.5 eV. In five defects' cells, a cutoff of 600 eV or four k-points moved r²SCAN's shifts by at most 0.01 eV, or 2% of their mean size. Between gases, such shifts were within about 5% of those of PySCF with all electrons, though each metal had only two or three gases. No larger cell was tried, and no second code has repeated a film.", "lab_check": "Against hydroxyls' measured O 1s shifts in eight crystalline hydroxides and oxyhydroxides, r²SCAN's were 14% (0.16 eV) off on average, mostly too small, which passes our bar of 25%. LAK's and HSE06's were 12% off. In amorphous InGaZnO₄, ZnGa₂O₄ and ZnAl₂O₄, seven separations of O 1s from a metal's line, less the same in that metal's own oxide, were 92% (0.23 eV) off in r²SCAN, which misses that bar, though the sources themselves scatter by 0.1 to 0.3 eV. The shifts of metal–metal bonds in GaSe and InSe had the right sign and were 33% too small, but are too few for a test. No shift at a vacancy or a hydride was checked.", "series": "XPS shifts: oxygen vacancies in amorphous InGaZnO₄ of low density (5.53 g/cm³)", "cell": {"name": "cell 2, site 81", "atoms_with_no_defect": "In24 Ga24 Zn24 O96", "side_Å": 12.94, "film's_density_g/cm³": 5.53}, "charge": "+2", "metals_about_the_vacant_site_in_the_perfect_film": "In2Ga", "atoms_within_4_Å_of_the_defect_or_described_below,_by_their_numbers_in_this_cell,_xyz_in_Å": "the vacant site: 0.00 0.00 0.00; In 15: -1.75 -1.58 0.16; O 129: 1.55 -0.08 1.94; In 6: -0.36 1.14 -2.20; O 136: -1.48 2.07 -0.73; O 91: 1.58 -2.18 -0.42; O 123: -2.47 -0.11 1.35; Ga 35: 1.22 1.75 1.99; O 93: -0.90 -2.41 -1.51; Ga 39: 0.83 -2.05 -2.10; Zn 62: -1.36 0.15 2.82; O 86: 1.46 2.06 -1.98; O 77: -0.59 1.98 2.48; O 122: 0.74 -0.53 -3.10; In 3: 2.94 -1.19 0.78; O 151: -2.26 0.17 -2.49; O 163: 1.53 3.01 0.71; O 94: -1.05 -3.18 1.37; Zn 67: 0.71 -3.70 0.34; In 14: -1.82 3.18 1.08; Ga 41: -3.21 1.79 -1.39", "about_this_form": ["A wider search in r²SCAN has since found a lower form at this site and charge."], "atoms": [{"line": "O 1s of atom 123", "is": "the most changed O within 4 Å", "neighbours_(and_how_many_O_each_metal_has)": "Zn at 1.86 Å (3 O), In at 2.03 Å (4 O), In at 2.19 Å (6 O)", "from_the_defect_Å": 2.82, "in_the_perfect_film": "Zn at 1.87 Å (4 O), In at 2.06 Å (5 O), In at 2.13 Å (6 O)", "moved_from_there_Å": 0.33, "initial-state_shift_in_r²SCAN_eV": 0.59, "of_which_the_change_from_the_perfect_film_eV": 0.59, "shift_with_the_hole_eV": {"r²SCAN": 0.4, "LAK": 0.42, "HSE06": 0.44}}, {"line": "In 3d of atom 15", "is": "the most changed metal within 4 Å", "neighbours": "O at 2.03, 2.05, 2.07 and 2.13 Å; nearest metal Zn at 3.11 Å", "from_the_defect_Å": 2.36, "in_the_perfect_film": "O at 2.06, 2.10, 2.11, 2.17 and 2.23 Å; nearest metal Zn at 3.05 Å", "moved_from_there_Å": 0.31, "initial-state_shift_in_r²SCAN_eV": 0.77, "of_which_the_change_from_the_perfect_film_eV": 0.49, "shift_with_the_hole_eV": {"r²SCAN": 0.71, "LAK": 0.7, "HSE06": 0.81}}], "other_atoms_within_4_Å": {"columns": "the atom (and its neighbours), its distance from the defect in Å, its initial-state shift in r²SCAN, and the change in that from the perfect film, in eV", "rows": ["O 129 (InGaZn, was InGaZn2) 2.49 0.18 0.00", "In 6 (5 O, was 6 O) 2.50 0.30 0.48", "O 136 (In2Ga) 2.65 -0.03 0.41", "O 91 (InGaZn, was InGaZn2) 2.73 0.15 0.00", "Ga 35 (4 O) 2.91 -0.02 0.01", "O 93 (InGaZn, was InGaZn2) 2.98 0.25 0.32", "Ga 39 (4 O) 3.05 -0.01 0.04", "Zn 62 (3 O, was 4 O) 3.14 0.82 0.28", "O 86 (In2Ga) 3.21 0.03 0.41", "O 77 (InGaZn2) 3.22 0.56 0.07", "O 122 (InGaZn) 3.24 0.23 0.16", "In 3 (5 O) 3.27 -0.01 -0.06", "O 151 (In2Ga2) 3.37 0.11 -0.02", "O 163 (Ga2Zn) 3.45 -0.27 0.22", "O 94 (In2GaZn) 3.61 0.55 0.05", "Zn 67 (4 O, was 5 O) 3.78 0.27 0.33", "In 14 (5 O) 3.82 0.15 0.17", "Ga 41 (5 O) 3.93 -0.15 0.05"]}, "initial-state_shifts_in_r²SCAN_of_the_cell's_95_O": {"mean_change_from_the_perfect_film_of_the_11_within_4_Å_eV": 0.2, "greatest_eV": {"here": 0.72, "at_the_same_sites_in_the_perfect_film": 0.8}, "number_over_+0.8_eV": {"here": 0, "at_the_same_sites_in_the_perfect_film": 1}}, "rough_addition_to_the_shifts_beside_the_defect_if_it_were_alone,_with_no_background_or_free_carriers,_as_a_point_charge_in_the_film's_calculated_static_permittivity_eV": 0.47, "mean_seconds_for_one_hole_on_16_vCPUs,_with_the_last_two_starting_from_r²SCAN's_orbitals": {"the start in PBEsol": 206, "r²SCAN": 374, "LAK": 469, "HSE06": 2458}, "run_times": ["r²SCAN ground state, with core levels and field gradients, in VASP, 2 runs (167 to 168 atoms): 702 to 1,280 s each on 16 vCPUs (Intel Xeon).", "single points with a core hole in r²SCAN, then LAK, then HSE06, in VASP, 2 runs (167 atoms): 3,170 to 3,845 s each on 16 vCPUs (AMD EPYC).", "LAK ground state, with core levels and field gradients, in VASP (167 atoms): 763 s on 16 vCPUs (Intel Xeon).", "HSE06 ground state, with core levels and field gradients, in VASP (167 atoms): 3,178 s on 16 vCPUs (AMD EPYC)."]}